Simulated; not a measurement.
{"formula": "LiUSn2S5", "space_group": "Cmc2_1", "property": "orbital make-up of the electronic states", "method": {"name": "r²SCAN+rVV10, with Löwdin's projections of the states", "program": "our DFT code", "known_error": "In our tests on 61 crystals, our DFT code and VASP agreed within 0.05 eV on a centre and 1 point on a share nine times in ten, but another choice of orbitals often changes a share by 10 to 60% of itself, and typically moves a centre by 0.1 eV, or by 0.3 for an early metal's d and 0.7 for a metal's p."}, "notes": ["Our DFT code projects the states on free atoms' orbitals, made orthogonal by Löwdin's method, and our own script averages over energy, so counts and shares are approximate.", "A shell's centre is the mean energy of the middle 80% of its filled states, over all its element's atoms, and its marks are the means around their 10% and 90% points. Its count includes its share of the bonds, so a formally empty shell has one too.", "Energies are from the valence-band top, and states are counted down to −12 eV, or −17 for U 6d, Sn 5s, Sn 5p and S 3p. A shell may have gaps between its marks, so its centre is a mean and needn't be a level. Weight in a distant band can pull a mark far out, and the centre too.", "In reality the 5f states of U are much changed by spin–orbit coupling and by correlation, which are left out, so their figures are only a rough guide.", "The shares of the highest filled and the lowest empty state are means over any states that are degenerate with them. Those within 0.3 eV can differ, since a flatter band nearby can outweigh that state.", "The rest of the states lies in shells that aren't named, such as most elements' outer s, or in no orbital, as between the atoms. Most metals' empty p shells aren't projected on, so their neighbours' counts and shares take in part of that weight.", "The d shell of U is wide enough to take in part of the neighbours' states, so its weight in the filled states can be too high.", "These states are calculated without spin–orbit coupling, which would split Sn 5p.", "The remaining notes are on the crystal's structure and ground state.", "A partly filled 5f shell has several states in r²SCAN, and a calculation can end in one that is up to 0.1 eV per atom above the lowest, with another gap and another ranking of the magnetic orders.", "The ground state's moments on uranium are the spins alone, without the orbital moments that spin–orbit coupling brings. The real moments on uranium, and their order, may be quite different, or they may vanish.", "r²SCAN puts the filled 5f levels of uranium too high and the empty ones too low, so the real gap may be much wider than r²SCAN's.", "The ground state's band edges weren't searched for again with spin–orbit coupling, so its gap with that may be too wide. The ground state's two gaps alone don't show whether spin–orbit coupling has inverted the bands.", "r²SCAN+rVV10 can choose the wrong magnetic order, or give one to a crystal that really has none."], "structure": {"cell": {"a": 3.973, "b": 17.21, "c": 12.738}, "sites": [["Li", "4a", 0, 0.0546, 0], ["U", "4a", 0, 0.2848, 0.4298], ["Sn", "4a", 0, 0.3952, 0.8073], ["Sn", "4a", 0, 0.4057, 0.1795], ["S", "4a", 0, 0.0044, 0.175], ["S", "4a", 0, 0.1322, 0.4459], ["S", "4a", 0, 0.1978, 0.0595], ["S", "4a", 0, 0.2353, 0.7932], ["S", "4a", 0, 0.4334, 0.3916]], "relaxed_in": "r²SCAN+rVV10", "starting_structure": "a calculated one from the Alexandria database"}, "values": {"filled_shells": {"U 6d": {"electrons_per_atom": 2.6, "centre_eV": null, "lower_mark_eV": null, "upper_mark_eV": -2.3}, "U 5f": {"electrons_per_atom": 2.8, "centre_eV": -1.74, "lower_mark_eV": -3.1, "upper_mark_eV": -0.9}, "Sn 5s": {"electrons_per_atom": 1.8, "centre_eV": -5.55, "lower_mark_eV": -9.3, "upper_mark_eV": -0.9}, "Sn 5p": {"electrons_per_atom": 1.6, "centre_eV": null, "lower_mark_eV": null, "upper_mark_eV": -1.3}, "S 3p": {"electrons_per_atom": 4.5, "centre_eV": -3.01, "lower_mark_eV": -5.0, "upper_mark_eV": -1.6}}, "shares_within_0.3_eV_of_the_valence_band_top_percent": {"S 3p": 49, "Sn 5s": 25, "Sn 5p": 9, "U 5f": 9, "U 6d": 3, "the rest": 4}, "shares_within_0.3_eV_of_the_conduction_band_bottom_percent": {"U 5f": 83, "S 3p": 10, "U 6d": 3, "Sn 5p": 1, "Sn 5s": 1, "the rest": 3}, "shares_of_the_highest_filled_state_percent": {"S 3p": 48, "Sn 5s": 29, "U 5f": 7, "Sn 5p": 7, "U 6d": 5, "the rest": 4}, "shares_of_the_lowest_empty_state_percent": {"U 5f": 77, "U 6d": 10, "S 3p": 8, "Sn 5p": 1, "the rest": 3}}, "ground_state": {"method": "r²SCAN+rVV10", "program": "our DFT code", "energy_above_hull_meV_per_atom": 81, "magnetic_order": "antiferromagnetic"}, "notes_on_the_results": {"notes": ["Part of U 6d lies far down, among the s bands, which pull its lower mark down to −13.1 eV, and can pull its centre too, which comes out at −5.44 eV, so neither is given as a value.", "Part of Sn 5p lies far down, among the s bands, which pull its lower mark down to −12.8 eV, and can pull its centre too, which comes out at −4.43 eV, so neither is given as a value."]}, "run_times": {"this_property": ["Our DFT code, r²SCAN+rVV10 single point with density of states (36 atoms, 48 k-points, 245-point k-mesh for the density of states, spin-polarised): 4.7 min on 16 vCPUs (AMD EPYC)."]}}